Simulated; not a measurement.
{"formula": "Ba2NdAlO5", "space_group": "P2_1", "property": "spontaneous polarisation and its reversal", "method": {"name": "r²SCAN, by the Berry phase along a path from a relaxed non-polar structure, at 0 K", "program": "Our DFT code, with our own scripts for that structure, the path, the branch and the barrier", "known_error": "In our tests on 22 ferroelectric phases, the polarisation at 0 K was typically 28% from the one measured at finite temperature and usually too high, by half or more in all five with barriers under 5 meV per atom. At worst it was 6.6 times the measured one in SrBi₂Ta₂O₉ and 3.5 times in Sn₂P₂S₆, or 1.9 and 2.3 times other published values, which we took up only after seeing those misses. No measurement tests the barrier or the field."}, "notes": ["The polarisation is the change from the reference, a non-polar structure halfway to the reversed crystal, on the one branch that the Berry phase follows over 6 points of a path from there to the crystal, which are interpolated and not relaxed. It is the charge that this route carries, and one that moves other atoms, or turns whole molecules, can give another size or the opposite sign.", "The reference was relaxed with its symmetry held, and is given with its own axes, origin and order of sites.", "The reference is the top of the path. Another route could be easier.", "The ideal field comes from the path's steepest slope of the energy against the polarisation, with the whole crystal turning over at once. Real crystals switch at far lower fields, by moving the walls between domains, if they don't break down first.", "Of four far references that were found, DFT was given only the two that a learned potential, PET-OMat, chose after relaxing each itself. No value here is the potential's.", "References were sought only in the crystal's primitive cell. An antipolar order that needs a larger cell wasn't tried, and could lie far lower, even below the crystal.", "The tests that give the known error had no compound of Nd.", "The remaining notes are on the crystal's structure and ground state.", "Nd is calculated as trivalent, with its 4f electrons held in the core, so their moment and levels are left out. Its PAW file is pslibrary's, regenerated with an added f projector that was set by agreement with VASP.", "The gap in r²SCAN is usually too narrow, but the 4f levels that are left out, above all Pr's and Tb's, can really lie inside a wide gap, and make the real one narrower still."], "caution": "Some of these results are doubtful; see the notes after them.", "values": {"spontaneous_polarisation_μC_per_cm2": 5.8, "switching_barrier_upper_bound_meV_per_atom": 4.7, "polar_well_depth_upper_bound_meV_per_atom": 4.7, "ideal_switching_field_upper_bound_MV_per_cm": 12.1, "its_components_along_the_axes_μC_per_cm2": {"b": 5.8}, "quanta_between_branches_μC_per_cm2": {"b": 32.6}, "shifts_along_the_polarisation_Å": {"Ba1": 0.07, "Ba2": 0.09, "Nd": 0.06, "Al": -0.03, "O1": 0.21, "O2": 0.17, "O3": -0.24, "O4": -0.31, "O5": 0.17}, "reference_band_gap_eV": 4.27, "reference_energy_above_the_crystal_meV_per_atom": 4.7, "reference_structure": {"space_group": "P2_1/m", "cell": {"a": 7.34, "b": 6.185, "c": 7.475, "beta": 118.1}, "sites": [["Ba", "2e", 0.1949, 0.25, 0.3591], ["Ba", "2e", 0.6285, 0.25, 0.9011], ["Nd", "2e", 0.0867, 0.25, 0.826], ["Al", "2e", 0.6586, 0.25, 0.3381], ["O", "2a", 0, 0, 0], ["O", "2e", 0.3975, 0.25, 0.1494], ["O", "2e", 0.7018, 0.25, 0.5908], ["O", "4f", 0.2334, 0.5158, 0.7092]]}}, "structure": {"cell": {"a": 7.371, "b": 6.145, "c": 7.567, "beta": 118.19}, "sites": [["Ba", "2a", 0.1379, 0, 0.3967], ["Ba", "2a", 0.2984, 0.5027, 0.1448], ["Nd", "2a", 0.4048, 0.4981, 0.6703], ["Al", "2a", 0.17, 0.9837, 0.8349], ["O", "2a", 0.0904, 0.5221, 0.3501], ["O", "2a", 0.2193, 0.016, 0.0862], ["O", "2a", 0.2305, 0.7143, 0.7981], ["O", "2a", 0.3156, 0.1716, 0.7759], ["O", "2a", 0.4988, 0.7655, 0.5144]], "relaxed_in": "r²SCAN", "starting_structure": "a calculated one from the Materials Project"}, "ground_state": {"method": "r²SCAN", "program": "our DFT code", "energy_above_hull_meV_per_atom": 14, "magnetic_order_without_4f_moments": "none"}, "notes_on_the_results": {"notes": ["The shifts of the crystal's sites run from the reference to the crystal, and are measured from the mean of the O atoms. The largest shift in any direction is 0.53 Å, of O.", "The path has a gap at every point that was calculated.", "Another reference, in space group C222_1, lies 9.6 meV per atom above the crystal. Its unrelaxed path's barrier is 9.6 meV per atom. It gives the same polarisation.", "The search went on to far references, which take a large shear, or a shift of over 1.2 Å for some atom or 0.56 Å as a root mean square. Their paths' values are printed only for comparison, since a real crystal may well not switch by so long a route.", "A far one, in space group C222_1, lies 547 meV per atom above the crystal. Its unrelaxed path's barrier is 678 meV per atom, and it carries 5.8 μC/cm².", "A far one, in space group C222_1, lies 178 meV per atom above the crystal. Its unrelaxed path's barrier is 706 meV per atom, and it carries 22.1 μC/cm²."]}, "run_times": {"this_property": ["Our DFT code, r²SCAN relaxation (18 atoms, 36 k-points, 7 steps): 15 s on 16 vCPUs (AMD EPYC).", "Our DFT code, r²SCAN relaxation, 5 runs (18 atoms): from 20 s (24 k-points, 2 steps) to 59 s (36 k-points, 14 steps) on 4 vCPUs (AMD EPYC), summing to 3.3 min.", "Our DFT code, r²SCAN single point (18 atoms, 120 k-points): 9 s on 16 vCPUs (AMD EPYC).", "Our DFT code, r²SCAN single point, 3 runs (18 atoms): from 26 s (128 k-points) to 33 s (120 k-points) on 4 vCPUs (AMD EPYC), summing to 89 s.", "Our DFT code, r²SCAN single point with band energies, 4 runs (18 atoms): from 13 s (36 k-points, bands at 57 k-points) to 17 s (24 k-points, bands at 57 k-points) on 16 vCPUs (AMD EPYC), summing to 62 s.", "Our DFT code, r²SCAN single point with band energies, 4 runs (18 atoms): from 18 s (36 k-points, bands at 10 k-points) to 27 s (24 k-points, bands at 16 k-points) on 4 vCPUs (AMD EPYC), summing to 90 s.", "Our DFT code, r²SCAN single point with Berry-phase polarisation, 22 runs (18 atoms, 4×4×4 k-mesh): 47 to 77 s each on 4 vCPUs (AMD EPYC), summing to 24 min.", "Our DFT code, r²SCAN single point with Berry-phase polarisation, 11 runs (18 atoms, 150 k-points): 43 to 76 s each on 16 vCPUs (AMD EPYC), summing to 11 min.", "The learned potential PET-OMat, screening of polarisation-switching paths (18 atoms, 4 paths): 33 s on 4 vCPUs (AMD EPYC).", "Together these used 5.3 vCPU-hours."]}}